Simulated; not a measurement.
{"formula": "RbFeF3", "space_group": "Cmmm", "property": "electronic permittivity and Born charges", "method": {"name": "HSE06 perturbation theory, with the ions held, on the structure from r²SCAN+U (U = 2.5 eV on Fe), in its magnetic order", "program": "dft", "known_error": "In our tests of HSE06 on 15 magnetic insulators, beside four in which it gave no value or didn't finish, the electronic permittivity was typically 6% from the measured one, and no crystal's mean error was much over 10%, except in two compounds of Eu, whose values were 20 and 51% too high."}, "notes": ["The indices and the reflectance, at normal incidence, hold well below the gap and above the vibrations, and the polarisability is by Clausius and Mossotti's relation. A single permittivity is a mean over directions, and the single index and the reflectance follow from the mean electronic permittivity. The principal indices are listed lowest first, and the birefringence is their spread.", "Tensors have x along a and y in the plane of a and b, and a Born tensor is that of the atom at its site's listed position, with a row for each direction of the field. An element's sites are numbered in the structure's order.", "The structure's stability wasn't tested in HSE06.", "The remaining notes are on the crystal's structure and ground state.", "In our tests on five chlorides and bromides, the gap in r²SCAN with a U was up to 1.5 eV too narrow. We have tested no fluoride, whose gap may be several eV too narrow.", "r²SCAN+U can choose the wrong magnetic order, or give one to a crystal that really has none.", "With a U, an order of the d orbitals can distort a crystal far more than it really does."], "caution": "The crystal's structure or ground state is in some doubt; see the notes after the results.", "structure": {"cell": {"a": 5.769, "b": 5.952, "c": 4.228}, "sites": [["Rb", "2a", 0, 0, 0], ["Fe", "2c", 0.5, 0, 0.5], ["F", "2b", 0.5, 0, 0], ["F", "4f", 0.25, 0.25, 0.5]], "relaxed_in": "r²SCAN+U (U = 2.5 eV on Fe)", "starting_structure": "a calculated one from the Materials Project"}, "values": {"electronic_permittivity": 2.33, "refractive_index": 1.53, "principal_refractive_indices": [1.521, 1.527, 1.535], "birefringence": 0.015, "reflectance_below_the_gap": 0.044, "electronic_polarisability_Å3_per_formula_unit": 5.33, "electronic_permittivity_tensor": [[2.36, 0, 0], [0, 2.31, 0], [0, 0, 2.33]], "born_charges_e": [{"site": "Rb", "mean": 1.26, "tensor": [[1.29, 0, 0], [0, 1.24, 0], [0, 0, 1.25]]}, {"site": "Fe", "mean": 2.34, "tensor": [[2.37, 0, 0], [0, 2.39, 0], [0, 0, 2.25]]}, {"site": "F1", "mean": -1.2, "tensor": [[-0.9, 0, 0], [0, -0.96, 0], [0, 0, -1.73]]}, {"site": "F2", "mean": -1.2, "tensor": [[-1.38, 0.45, 0], [0.41, -1.33, 0], [0, 0, -0.89]]}]}, "ground_state": {"method": "r²SCAN+U", "program": "dft", "energy_above_hull_meV_per_atom": 6, "magnetic_order": "antiferromagnetic"}, "notes_on_the_results": {"notes": ["The remaining notes are on the crystal's structure and ground state.", "The crystal's relaxation began in space group Pm-3m with 5 atoms in the primitive cell, and didn't keep that symmetry.", "The crystal lies 6 meV per atom above another structure of this formula, one built by analogy in space group I4/mcm."]}, "run_times": {"this_property": ["HSE06 single point (10 atoms, 16 k-points, spin-polarised): 18 s on 16 vCPUs (AMD EPYC).", "HSE06 DFPT permittivity and Born charges with their ground state (10 atoms, 16 k-points, further k-points of its own for the field's response, spin-polarised): 42 s on 16 vCPUs (AMD EPYC).", "Together these used 16 vCPU-minutes."]}}